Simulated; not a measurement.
{"formula": "NbVAl6", "space_group": "P4/mmm", "property": "optical response and colour of a metal", "method": {"name": "r²SCAN", "program": "dft", "known_error": "In our tests on 21 metals, its reflectance near 633 nm missed the measured one by 4 percentage points in the median, but by 19 to 28 in copper, TiN and AuAl₂, and in an earlier test by 38 in VN."}, "notes": ["The spectrum is that of independent particles, without local fields or spin–orbit coupling. The free electrons' damping isn't calculated, but taken as 0.1 eV. The transitions between bands are smeared by 0.1 eV, and their lifetimes, which would smooth peaks and dips, are left out.", "A reflectance is a flat surface's at normal incidence, and the colour is that of its mirror reflection in daylight. They and ε are means over polarisations. The film is free-standing and has that mean ε, and the sunlight is AM1.5G. The sphere is far smaller than the wavelength, and a value for a range is a mean over photon energy."], "caution": "Some of these results are doubtful; see the notes after them.", "structure": {"cell": {"a": 3.793, "c": 8.405}, "sites": [["Nb", "1a", 0, 0, 0], ["V", "1d", 0.5, 0.5, 0.5], ["Al", "1b", 0, 0, 0.5], ["Al", "1c", 0.5, 0.5, 0], ["Al", "4i", 0, 0.5, 0.2566]], "relaxed_in": "r²SCAN", "starting_structure": "a guess, made by putting other elements into another crystal's structure, and relaxing or resizing it with learned potentials"}, "values": {"unscreened_plasma_energy_of_free_electrons_eV": null, "polarisation_of_plasmon_and_onset": "none, as they are those of the mean ε", "lowest_plasmon_eV": null, "interband_onset_eV": null, "reflectance_percent": {"450 nm": 58, "550 nm": 55, "633 nm": 53, "650 nm": 53}, "permittivity_at_633_nm": {"ε1": 18, "ε2": 25}, "interband_ε2": {"0.5 eV": 14, "0.75 eV": 15, "1 eV": 14, "1.25 eV": 14, "1.5 eV": 19, "2 eV": 25, "3 eV": 24, "5 eV": 18}, "colour_CIELAB": {"L*": 79, "a*": -2, "b*": -2, "C*": 3}, "sunlight_absorbed_by_an_opaque_piece_percent": 47, "daylight_through_a_10_nm_film_percent": 15, "width_of_hyperbolic_range_eV": 0.0, "absorption_of_a_small_sphere_in_water_um2_per_um3": {"400 to 700 nm": 7.1, "700 to 1350 nm": 1.9}, "mean_interband_ε2_from_800_to_2500_nm": 15}, "ground_state": {"method": "r²SCAN", "program": "dft", "energy_above_hull_meV_per_atom": 6, "magnetic_order": "none"}, "notes_on_the_results": {"notes": ["In this method it is a semimetal, whose few free carriers depend on how the Fermi level is smeared. Their plasma energy comes out about 1.4 eV (1.4 across c and 1.6 along c), which is too rough to count as a value, and the plasmon gets none either.", "Up to 8 eV, the mean ε₂ of the transitions between bands has local peaks of 29 at 1.8 eV and 32 at 2.6 eV. It is already over 1 at 0.3 eV, the lowest energy that is looked at, so no onset is given.", "At 633 nm, by axis, ε is 21 + 16i across c and 10 + 43i along c. Depending on the polarisation, it reflects 48% across c and 63% along c, a contrast of 15 points.", "The absorption of a small sphere of it in water has no strong, clear peak between 0.5 and 5 eV, but rises to 29 μm² per μm³ by 5 eV. The sphere's plasmon needs ε₁ near −3.5 and a small ε₂.", "From 4.20 eV to 5.05 eV, ε₁ is negative for one polarisation and positive for another, and that is the widest of several such stretches. But to count as hyperbolic it has to be larger in size than ε₂ in both, and no such range is 0.05 eV wide. Within that stretch it comes nearest at 4.43 eV, where ε is −3.0 + 20i across c and 2.0 + 14i along c."]}, "run_times": {"this_property": ["r²SCAN single point with independent-particle optics (8 atoms, 486 k-points, 71 bands, k·p interpolation between the k-points): 49 s on 4 vCPUs (AMD EPYC)."]}}